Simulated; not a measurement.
{"material": "amorphous Ge₂₆As₁₉Sn₅Te₅₀", "family": "selector and phase-change alloys", "design": {"base": "Te", "second": "Ge", "second_percent": 26, "third": "Sn", "third_percent": 5, "fourth": "As", "fourth_percent": 19}, "nominal_atomic_percent": {"As": 19.0, "Ge": 26.0, "Sn": 5.0, "Te": 50.0}, "method": "One cell of this glass, which learned potentials quenched from the melt and DFT then relaxed. One cell's values scatter about the glass's. The melts were cooled under a load, which was chosen to bring six trial glasses near their measured densities. So fast a quench leaves more disorder than a real glass has, and the composition may really crystallise or unmix. VASP then calculated the cells in r²SCAN+rVV10 at one k-point, without spin. A cell counts as relaxed if no force is over 0.15 eV/Å. A learned potential proposes how the ions follow a strain or a field, and directions in which it slides are pinned. That can leave one cell's modulus a fifth too high. The moduli are Voigt's averages, an upper bound. Neighbours are counted within 0.4 Å of the sum of their covalent radii but not across four-membered rings, and their means are over the atoms. The mean bond length averages each kind of bond's median. The formation energy is from the elements' crystals and molecules, whose runs had their own cutoff and k-meshes, with no correction. The electrons' responses are plain r²SCAN's. The spectrum is of independent electrons on a finer mesh, with the empty bands raised by HSE06's shift. Tauc's line is fitted where α is 100,000 to 400,000 per cm. The index is at 1550 nm, from that spectrum alone. The index leaves out the defects' absorption, below the Tauc gap or under 0.25 eV in r²SCAN. A nearly gapless cell's index can be a fifth from the others'.", "check_against_measurements": {"summary": "Against measurements on chalcogenide films and glasses, this method's mean error, and its root-mean-square error in a change, were: density 3% low and 4% (32 cases, and 1 with no value); Young's modulus 14% low and 20% (32 cases); index 7% high and 11% (18 cases); dielectric constant κ 4% high and 24% (8 cases, and 2 with no value); Tauc gap 22% low and 29% (27 cases). Over amorphous materials of all sorts, they were 1% high and 2% for 50 bond lengths, and 1% high and 13% for 53 coordination numbers. Between like materials the Tauc gap did no better than predicting no change. There were too few cases to judge dielectric constant κ. No formation energy or thermal conductivity was compared.", "properties": {"density": {"bar": "met", "least_change_taken_as_resolved": "10%"}, "Young's modulus": {"bar": "missed, with an error in a change of 20%, against a bar of 13% and 44% for predicting no change", "least_change_taken_as_resolved": "22%"}, "refractive index": {"bar": "missed, with an error in a change of 11%, against a bar of 3.5% and 22% for predicting no change", "least_change_taken_as_resolved": "13%"}, "mean bond length": {"bar": "missed, with an error in a change of 2.7% among films, against a bar of 2% and 22% for predicting no change", "least_change_taken_as_resolved": "4%"}, "mean coordination number": {"bar": "missed, with an error in a change of 13% (15% among films), against a bar of 10% and 69% for predicting no change", "least_change_taken_as_resolved": "17%"}}, "failed": {"Tauc gap, between like materials": "an error in a change of 29%, against a bar of 9% and 24% for predicting no change"}}, "atoms_in_the_cell": {"As": 20, "Ge": 27, "Sn": 5, "Te": 52}, "density_g_per_cm3": 5.358, "youngs_modulus_gpa": 24.875, "mean_coordination": 2.962, "mean_bond_length_angstrom": 2.677, "formation_energy_ev_per_atom": 0.046, "refractive_index": 4.488, "tauc_gap_ev": 0.334, "bulk_modulus_gpa": 21.023, "shear_modulus_gpa": 9.547, "hse06_gap_between_levels_at_gamma_ev": 0.316, "failures": ["It gave no response to a field. Its gap in r²SCAN is under 0.25 eV, which is too narrow for a finite field."], "structure_from_the_learned_potential": {"cubic_cell_side_angstrom": 14.842, "positions_angstrom": {"As": [[3.53, 4.349, 5.5], [6.036, 0.329, 10.091], [6.138, 1.955, 1.512], [12.535, 8.519, 9.794], [0.651, 1.26, 10.512], [6.213, 13.802, 12.152], [11.978, 10.942, 9.8], [7.193, 7.057, 3.098], [12.945, 12.716, 2.475], [13.018, 0.45, 5.959], [10.066, 11.049, 8.26], [1.402, 6.034, 1.225], [9.314, 12.983, 9.593], [7.754, 5.243, 8.841], [13.032, 14.491, 8.313], [9.679, 10.383, 1.662], [10.882, 11.703, 3.408], [10.84, 10.643, 11.994], [8.494, 9.357, 9.136], [7.915, 1.855, 10.777]], "Ge": [[2.801, 7.292, 10.755], [14.28, 3.503, 7.489], [4.771, 7.365, 13.945], [13.516, 1.884, 9.271], [12.179, 8.592, 12.279], [6.013, 4.308, 5.678], [6.249, 12.061, 4.363], [10.576, 14.651, 8.284], [9.874, 1.985, 9.251], [3.622, 12.78, 6.692], [12.522, 10.087, 4.299], [4.453, 13.597, 0.586], [8.97, 8.827, 3.499], [12.261, 0.104, 1.72], [1.969, 10.896, 4.314], [14.329, 2.642, 0.423], [1.105, 10.383, 12.249], [7.137, 13.54, 8.567], [13.86, 13.254, 4.795], [3.364, 11.018, 13.265], [3.225, 5.052, 7.862], [2.142, 0.886, 8.453], [8.399, 7.316, 12.467], [1.847, 14.348, 12.798], [8.229, 4.898, 2.343], [13.755, 12.289, 14.262], [2.994, 4.341, 0.447]], "Sn": [[10.871, 2.469, 4.214], [10.255, 2.62, 14.354], [4.851, 8.908, 6.012], [12.762, 6.872, 2.2], [0.564, 7.537, 5.559]], "Te": [[7.78, 12.239, 1.991], [7.522, 2.807, 3.992], [14.211, 5.248, 14.51], [5.553, 11.511, 8.356], [3.705, 12.857, 11.316], [10.779, 6.909, 13.633], [1.356, 3.583, 11.364], [7.653, 3.971, 14.797], [2.002, 1.97, 0.542], [7.789, 4.677, 11.373], [1.517, 13.171, 8.296], [1.961, 12.851, 0.322], [10.34, 14.281, 5.73], [8.255, 10.045, 11.74], [14.13, 9.225, 13.89], [2.751, 8.206, 0.555], [4.745, 4.106, 2.337], [10.836, 4.675, 2.18], [13.112, 0.439, 14.091], [11.177, 7.862, 4.725], [7.184, 14.71, 6.205], [10.199, 7.403, 9.242], [5.739, 11.383, 14.839], [12.495, 4.685, 5.964], [14.472, 5.173, 3.929], [13.351, 11.263, 6.451], [9.736, 0.76, 1.786], [0.909, 1.825, 6.162], [4.765, 8.901, 11.828], [3.241, 6.766, 4.474], [4.278, 10.305, 3.235], [7.16, 7.885, 0.026], [0.705, 5.756, 8.168], [11.089, 12.56, 13.736], [1.559, 13.478, 4.217], [2.143, 10.042, 6.761], [0.02, 9.567, 2.967], [4.218, 4.965, 13.096], [14.722, 12.664, 11.729], [7.3, 6.569, 5.77], [6.246, 3.143, 8.035], [13.637, 1.964, 2.974], [4.546, 7.139, 8.642], [11.722, 2.824, 10.873], [4.996, 0.762, 13.738], [1.194, 9.313, 9.93], [4.926, 14.617, 2.894], [9.697, 3.871, 7.487], [7.969, 10.156, 5.498], [4.458, 0.625, 6.685], [8.97, 0.466, 12.673], [3.741, 3.375, 9.801]]}}, "structure_relaxed_by_dft": {"cubic_cell_side_angstrom": 14.907, "positions_angstrom": {"As": [[3.514, 4.29, 5.626], [6.204, 0.275, 10.07], [6.115, 1.953, 1.428], [12.746, 8.54, 9.821], [0.768, 1.171, 10.403], [6.152, 13.664, 12.047], [12.178, 10.935, 9.549], [7.166, 7.06, 3.152], [12.873, 12.738, 2.4], [13.046, 0.498, 5.821], [10.192, 10.997, 8.08], [1.33, 5.881, 1.332], [9.461, 12.978, 9.4], [7.979, 5.302, 8.884], [13.086, 14.587, 8.182], [9.65, 10.452, 1.764], [10.881, 11.787, 3.502], [10.965, 11.185, 11.808], [8.626, 9.345, 9.082], [8.019, 1.689, 11.062]], "Ge": [[2.854, 7.261, 10.829], [14.322, 3.533, 7.599], [4.746, 7.337, 14.103], [13.622, 1.833, 9.29], [12.179, 9.029, 12.231], [6.046, 4.314, 5.827], [6.025, 12.231, 4.406], [10.651, 14.775, 8.207], [9.916, 1.889, 9.451], [3.799, 12.889, 6.691], [12.544, 10.177, 4.423], [4.577, 13.696, 0.559], [8.883, 8.915, 3.615], [12.267, 0.121, 1.719], [1.907, 10.974, 4.346], [14.418, 2.608, 0.461], [1.141, 10.465, 12.346], [7.225, 13.528, 8.472], [13.88, 13.315, 4.723], [3.43, 11.074, 13.349], [3.243, 5.098, 7.975], [2.115, 0.866, 8.261], [8.435, 7.471, 12.673], [1.896, 14.411, 12.752], [8.214, 4.9, 2.337], [13.943, 12.205, 14.491], [3.018, 4.256, 0.54]], "Sn": [[10.741, 2.655, 4.073], [10.232, 2.377, 14.26], [4.792, 8.917, 5.928], [12.692, 6.984, 2.33], [0.529, 7.598, 5.667]], "Te": [[7.768, 12.309, 2.087], [7.548, 2.874, 4.078], [14.245, 5.142, 14.585], [5.654, 11.469, 8.391], [3.701, 12.817, 11.277], [10.908, 7.226, 13.61], [1.318, 3.516, 11.366], [7.625, 3.838, 14.869], [2.003, 1.889, 0.479], [7.914, 4.999, 11.473], [1.57, 13.218, 8.195], [2.068, 12.962, 0.251], [10.312, 14.744, 5.623], [8.521, 10.091, 11.657], [14.192, 9.361, 13.952], [2.632, 8.052, 0.656], [4.743, 4.015, 2.442], [10.807, 4.797, 1.875], [13.125, 0.595, 14.164], [11.184, 7.922, 4.784], [7.202, 14.554, 6.043], [10.421, 7.462, 9.171], [5.845, 11.437, 0.006], [12.477, 4.681, 6.123], [14.407, 5.277, 4.041], [13.403, 11.411, 6.541], [9.748, 0.788, 1.816], [0.864, 1.948, 6.164], [4.782, 8.844, 11.959], [3.169, 6.664, 4.527], [4.119, 10.338, 3.153], [7.149, 7.882, 0.146], [0.695, 5.788, 8.23], [11.307, 12.481, 14.428], [1.532, 13.539, 4.137], [2.13, 10.095, 6.784], [14.82, 9.607, 3.037], [4.184, 4.958, 13.234], [14.766, 12.721, 11.849], [7.251, 6.625, 5.84], [6.347, 3.274, 8.236], [13.603, 2.069, 2.951], [4.507, 7.276, 8.633], [11.873, 2.782, 10.953], [5.305, 0.745, 13.802], [1.198, 9.298, 10.081], [4.891, 14.676, 2.911], [9.764, 3.746, 7.593], [7.8, 10.257, 5.562], [4.509, 0.66, 6.971], [9.247, 0.075, 12.69], [3.763, 3.448, 9.961]]}}, "run_times": ["melt and quench on a learned NEP in LAMMPS, and an anneal on PET-MAD-S 1.6, 6 runs (96 to 104 atoms): 677 to 746 s each on 4 vCPUs (Intel Xeon).", "r²SCAN+rVV10 relaxation in VASP, 6 runs (96 to 104 atoms): 794 to 2,259 s each on 16 vCPUs (AMD EPYC, Intel Xeon).", "r²SCAN response to a field in VASP, 2 runs (96 atoms): 1,524 to 1,848 s each on 16 vCPUs (Intel Xeon).", "r²SCAN+rVV10 force constants in VASP, 2 runs (96 atoms): 527 to 1,161 s each on 16 vCPUs (AMD EPYC, Intel Xeon).", "r²SCAN+rVV10 elastic constants in VASP, 6 runs (96 to 104 atoms): 891 to 2,037 s each on 16 vCPUs (AMD EPYC, Intel Xeon).", "HSE06 levels in VASP, 4 runs (96 to 104 atoms): 186 to 212 s each on 16 vCPUs (AMD EPYC, Intel Xeon).", "r²SCAN optical spectrum in VASP, 4 runs (96 to 104 atoms): 318 to 887 s each on 16 vCPUs (AMD EPYC, Intel Xeon).", "r²SCAN response to a field in VASP, with no result, 2 runs: 114 to 115 s each on 16 vCPUs (AMD EPYC)."]}